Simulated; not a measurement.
{"subject": "A step of wet etching: the Ge–Ge bond of Ge(OGeH₃)₂(GeH₃)–GeH₃, attacked in water by H₂O₂, as an oxidant, with 3 further water molecules", "context": "The cluster is a free molecule that stands for one site of germanium under its native oxide, with no lattice to hold it. The etchant is met in peroxide baths. Clusters and etchants are crossed systematically, so this needn't be a workable etch, and one step's rate isn't a film's etch rate.", "cluster_smiles": "[GeH3][O][Ge:1]([GeH3])([O][GeH3])[GeH3:2]", "etchant_smiles": "[OH:3][OH:4]", "numbered_atoms": "1 is the centre, 2 leaves it, and 3 or an atom like it attacks, and parts from 4. Protons on N, O, S and halogens are free to move, so the names are of the starting forms.", "total_charge": 0, "method": {"search": "A learned potential (OrbMol-v2), with a correction for the solvent that we fitted to DFT, searched at random for the complexes, intermediates and saddles, with protons passing directly or by way of the other molecules. It kept only paths on which the named etchant breaks the named bond, though a water may bind the centre too, and which leave the cluster's other bonds whole. So an attack by another of the molecules, on another bond or on a capping group may be faster. Most of that search ran on a quicker network that we taught to copy the potential, which then refined the lowest. All structures are closed shells, so no path by way of radicals, or of the solid's own electrons and holes, was searched.", "structures_and_vibrations": "B3LYP-D4 in PySCF, in a C-PCM continuum of water with SMD's radii (but at least 2 Å for metals), then converged the lowest candidates, followed each saddle downhill to both its ends by relaxations in short steps, and gave the vibrations, by differences of its forces. Its basis is def2-SVP on H to F, and def2-TZVP on heavier atoms without the main groups' f functions, with diffuse functions on N, chalcogens and halogens. Every structure, vibration and energy here is from DFT or beyond. ", "energies": "Final energies are single points by PySCF, in the def2-TZVPD basis with density fitting, in SMD's continuum of water at 25 °C, with SMD18's radii for Br and I and at least 2 Å for each metal. Elements past Kr have def2's scalar-relativistic core potentials, and there is no other relativity, no spin–orbit coupling and no counterpoise correction. The second continuum is C-PCM, with 1.2 times the van der Waals radii (1.32 Å for H, and at least 2.4 Å for metals) and no surface tensions. The values in a vacuum are on the same structures. There most ions with two or more negative charges don't bind their last electrons, which only the basis holds in.", "charges_and_bond_orders": "Charges, Wiberg's bond orders (both in intrinsic atomic orbitals) and frontier levels are ωB97M-V's in SMD. Atoms are numbered by their lines in that point's own structure, and angles are in degrees.", "free_energies": "A free energy adds to each method's energy the zero-point and thermal terms of a rigid rotor and harmonic oscillator, with Grimme's free-rotor entropy for soft modes, at 1 mol/L. Each state is the lowest arrangement that was found for it, with no symmetry number or entropy of conformers, so values are for one bond. Changes of conformer and of hydrogen bonds, the moves of protons away from an intermediate's centre or within the reactants' and products' complexes, and a metal's uptake of water are all taken to be fast.", "barriers_and_rates": "The barrier is the largest rise in free energy along the path, from the separate reactants, their complex, or any intermediate that is reached before that rise's top. B3LYP-D4, with estimated thermal terms, judges which minima off the path are so reached. But where such a minimum seemed deep enough to raise the barrier, and its way in lay within about 30 kJ/mol of that top, ωB97M-V at 25 °C settles it for all methods. Every method's barrier is along the path that is lowest by ωB97M-V, which needn't be its own lowest. Rates are Eyring's, with no tunnelling or recrossing. The continuum is that of pure water at 25 °C at every temperature, which is a rough stand-in for a hot or concentrated bath, and its own entropy is counted in the energy. Bringing molecules together costs a gas's entropy here, so a barrier from the separate reactants probably grows too fast with temperature, by roughly 15 kJ/mol in 100 K, and these rates give no reliable activation energy."}, "known_errors": "These calculations missed their check against measurements, in every method. On 31 measured rates of molecules in water, ωB97M-V's barriers are 13 kJ/mol (17%) off on average, which is over a hundredfold in rate. It orders 49 of 53 clearly different pairs of molecules' rates rightly, but its differences are about as far off as the measured ones are large. Against 19 etch rates of Si, Ge and their compounds, each taken as one site's barrier, it's 27 kJ/mol (30%) off, and orders only 16 of 21 clear pairs rightly, so it doesn't predict selectivities. Its 22 activation energies are 30 kJ/mol (51%) too low on average. No molecule tested an oxidation, fluoride's attack on Si, or any bond of Si or Ge but Si–O, and nothing tested HfO₂, ZrO₂, a low-k film or any III–V compound but AlN. For bonds of Ge, ωB97M-V rightly makes SiGe slower than Si in TMAH, but with a barrier 40 kJ/mol (46%) too high. That of Ge in H₂O₂ is 57 (83%) too high, which wrongly makes it slower than Si there, though it really etches far faster. In our oxidations by peroxides, ωB97M-V is on average 14 kJ/mol (about 12% of the barrier) above CCSD(T) at 100 highest saddles whose O–O is over 1.7 Å, by up to 49, but on average level with it at 292 shorter ones. So a barrier with a long O–O is probably too high, and its choice between two mechanisms with unlike O–O lengths is unreliable. The products' complex is the lowest oxidised form that was found, which may lie further steps beyond the last saddle. In our own tests, three new searches in place of the one, with an earlier and less thorough way of following them up, moved 102 barriers by 4 kJ/mol (6%) on average, 13 of them by over 10, and by at most 26. Converging and vibrating the structures again in a triple-zeta basis on every atom moved 21 smaller cases' barriers by 1.2 kJ/mol (1.4%) on average, and by at most 4. The forces leave out the grid's response. Adding it, on a finer grid, moved 34 structures' free energies by 0.3 kJ/mol on average (0.4% of a typical barrier), and by at most 3.", "separate_reactants": {"about": "The zero of every level is the cluster alone at 1 mol/L, and the etchant together with its waters at 1 mol/L, each in the continuum.", "cluster": {"centre": "Ge3", "centre's_charge": 0.91, "centre's_neighbours": [{"atoms": "Ge3–Ge5", "group": "GeH₃, which leaves", "length_ang": 2.447, "bond_order": 0.93, "charge": 0.26}, {"atoms": "Ge3–O2", "group": "O(Ge)", "length_ang": 1.816, "bond_order": 0.75, "charge": -0.95, "hydrogen_bonds_accepted": 0, "angle_from_the_leaving_atom": 105}, {"atoms": "Ge3–Ge4", "group": "GeH₃", "length_ang": 2.448, "bond_order": 0.92, "charge": 0.26, "angle_from_the_leaving_atom": 121}, {"atoms": "Ge3–O6", "group": "O(Ge)", "length_ang": 1.815, "bond_order": 0.75, "charge": -0.94, "hydrogen_bonds_accepted": 0, "angle_from_the_leaving_atom": 111}], "highest_filled_eV": -8.86, "lowest_empty_eV": 0.987}, "etchant_with_its_waters": {"molecules": "H₂O₂ + 3 H₂O", "highest_filled_eV": -10.452}}, "mechanism": "oxidation in several steps", "lowest_path_found": [{"point": "the reactants' complex", "molecules": "Ge₅H₁₂O₂ + H₂O₂ + 3 H₂O", "free_energy_at_25_C_kJ_per_mol": {"ωB97M-V": 18.3, "PBE0-D3(BJ)": 15.1, "r²SCAN-D4": 13.1, "LC-ωPBE-D3(BJ)": 19.2, "ωB97M-V in C-PCM": 32.9}, "energy_without_thermal_terms_by_ωB97M-V_kJ_per_mol": -51.7, "centre": "Ge3", "centre's_charge": 0.9, "centre's_neighbours": [{"atoms": "Ge3–Ge7", "group": "GeH₃, which leaves", "length_ang": 2.457, "bond_order": 0.92, "charge": 0.25}, {"atoms": "Ge3–O2", "group": "O(Ge)", "length_ang": 1.816, "bond_order": 0.76, "charge": -0.89, "hydrogen_bonds_accepted": 1, "angle_from_the_leaving_atom": 111}, {"atoms": "Ge3–Ge4", "group": "GeH₃", "length_ang": 2.448, "bond_order": 0.93, "charge": 0.27, "angle_from_the_leaving_atom": 120}, {"atoms": "Ge3–O5", "group": "O(Ge)", "length_ang": 1.837, "bond_order": 0.69, "charge": -0.89, "hydrogen_bonds_accepted": 2, "angle_from_the_leaving_atom": 108}]}, {"point": "saddle 1", "what": "Between the two ends of its descents, Ge3–O9 forms, H29 moves from O11 to O12 and H30 moves from O9 to O11.", "unstable_mode_per_cm": "774i", "that_mode_mostly_changes": ["O12–H29", "O11–H29"], "free_energy_at_25_C_kJ_per_mol": {"ωB97M-V": 86.5, "PBE0-D3(BJ)": 78.8, "r²SCAN-D4": 62.4, "LC-ωPBE-D3(BJ)": 85.1, "ωB97M-V in C-PCM": 90.4}, "energy_without_thermal_terms_by_ωB97M-V_kJ_per_mol": 22.5, "note": "By ωB97M-V, with the thermal terms, it lies under a neighbouring minimum, and so is no barrier from that side.", "centre": "Ge3", "centre's_charge": 0.88, "centre's_neighbours": [{"atoms": "Ge3–Ge7", "group": "GeH₃, which leaves", "length_ang": 2.461, "bond_order": 0.91, "charge": 0.24}, {"atoms": "Ge3–O2", "group": "O(Ge)", "length_ang": 1.868, "bond_order": 0.65, "charge": -0.87, "hydrogen_bonds_accepted": 2, "angle_from_the_leaving_atom": 128}, {"atoms": "Ge3–Ge4", "group": "GeH₃", "length_ang": 2.447, "bond_order": 0.93, "charge": 0.24, "angle_from_the_leaving_atom": 121}, {"atoms": "Ge3–O5", "group": "O(Ge)", "length_ang": 1.929, "bond_order": 0.54, "charge": -0.93, "hydrogen_bonds_accepted": 1, "angle_from_the_leaving_atom": 93}, {"atoms": "Ge3–O9", "group": "O(O)", "length_ang": 2.164, "bond_order": 0.35, "charge": -0.52, "hydrogen_bonds_accepted": 1, "angle_from_the_leaving_atom": 84}], "other_changing_bonds": [{"atoms": "O9–H30", "length_ang": 1.454, "bond_order": 0.24}, {"atoms": "O11–H29", "length_ang": 1.208, "bond_order": 0.42}, {"atoms": "O11–H30", "length_ang": 1.062, "bond_order": 0.6}, {"atoms": "O12–H29", "length_ang": 1.216, "bond_order": 0.42}]}, {"point": "intermediate 1", "what": "an adduct", "molecules": "Ge₅H₁₃O₄⁻ + H₃O⁺ + 2 H₂O", "free_energy_at_25_C_kJ_per_mol": {"ωB97M-V": 87.8, "PBE0-D3(BJ)": 82.0, "r²SCAN-D4": 67.4, "LC-ωPBE-D3(BJ)": 88.6, "ωB97M-V in C-PCM": 92.9}, "energy_without_thermal_terms_by_ωB97M-V_kJ_per_mol": 15.1, "centre": "Ge3", "centre's_charge": 0.89, "centre's_neighbours": [{"atoms": "Ge3–Ge7", "group": "GeH₃, which leaves", "length_ang": 2.461, "bond_order": 0.91, "charge": 0.24}, {"atoms": "Ge3–O2", "group": "O(Ge)", "length_ang": 1.89, "bond_order": 0.62, "charge": -0.86, "hydrogen_bonds_accepted": 2, "angle_from_the_leaving_atom": 128}, {"atoms": "Ge3–Ge4", "group": "GeH₃", "length_ang": 2.448, "bond_order": 0.93, "charge": 0.24, "angle_from_the_leaving_atom": 122}, {"atoms": "Ge3–O5", "group": "O(Ge)", "length_ang": 1.951, "bond_order": 0.51, "charge": -0.93, "hydrogen_bonds_accepted": 1, "angle_from_the_leaving_atom": 91}, {"atoms": "Ge3–O9", "group": "O(O)", "length_ang": 2.071, "bond_order": 0.42, "charge": -0.54, "hydrogen_bonds_accepted": 1, "angle_from_the_leaving_atom": 84}]}, {"point": "saddle 2", "what": "Between the two ends of its descents, Ge7–O9 forms, Ge3–Ge7 breaks and O8–O9 breaks.", "unstable_mode_per_cm": "439i", "that_mode_mostly_changes": ["O8–O9", "Ge7–O9", "Ge3–O9"], "free_energy_at_25_C_kJ_per_mol": {"ωB97M-V": 130.9, "PBE0-D3(BJ)": 119.9, "r²SCAN-D4": 88.2, "LC-ωPBE-D3(BJ)": 150.6, "ωB97M-V in C-PCM": 127.9}, "energy_without_thermal_terms_by_ωB97M-V_kJ_per_mol": 66.6, "centre": "Ge3", "centre's_charge": 0.98, "centre's_neighbours": [{"atoms": "Ge3–Ge7", "group": "GeH₃(O), which leaves", "length_ang": 2.541, "bond_order": 0.74, "charge": 0.29}, {"atoms": "Ge3–O2", "group": "O(Ge)", "length_ang": 1.851, "bond_order": 0.66, "charge": -0.88, "hydrogen_bonds_accepted": 2, "angle_from_the_leaving_atom": 118}, {"atoms": "Ge3–Ge4", "group": "GeH₃", "length_ang": 2.446, "bond_order": 0.91, "charge": 0.22, "angle_from_the_leaving_atom": 129}, {"atoms": "Ge3–O5", "group": "O(Ge)", "length_ang": 1.88, "bond_order": 0.59, "charge": -0.96, "hydrogen_bonds_accepted": 0, "angle_from_the_leaving_atom": 96}, {"atoms": "Ge3–O9", "group": "O(Ge)(O)", "length_ang": 2.035, "bond_order": 0.45, "charge": -0.53, "hydrogen_bonds_accepted": 0, "angle_from_the_leaving_atom": 65}], "other_changing_bonds": [{"atoms": "Ge7–O9", "length_ang": 2.495, "bond_order": 0.18}, {"atoms": "O8–O9", "length_ang": 1.632, "bond_order": 0.76}]}, {"point": "the products' complex", "molecules": "Ge₅H₁₂O₃ + 4 H₂O", "free_energy_at_25_C_kJ_per_mol": {"ωB97M-V": -366.0, "PBE0-D3(BJ)": -352.7, "r²SCAN-D4": -364.1, "LC-ωPBE-D3(BJ)": -364.1, "ωB97M-V in C-PCM": -351.8}, "energy_without_thermal_terms_by_ωB97M-V_kJ_per_mol": -434.8, "centre": "Ge3", "centre's_charge": 1.32, "centre's_neighbours": [{"atoms": "Ge3–Ge7", "group": "GeH₃(O), which leaves", "length_ang": 3.238, "bond_order": 0, "charge": 0.8}, {"atoms": "Ge3–O2", "group": "O(Ge)", "length_ang": 1.795, "bond_order": 0.76, "charge": -0.91, "hydrogen_bonds_accepted": 1}, {"atoms": "Ge3–Ge4", "group": "GeH₃", "length_ang": 2.439, "bond_order": 0.89, "charge": 0.27}, {"atoms": "Ge3–O5", "group": "O(Ge)", "length_ang": 1.791, "bond_order": 0.76, "charge": -0.91, "hydrogen_bonds_accepted": 1}, {"atoms": "Ge3–O9", "group": "O(Ge)", "length_ang": 1.801, "bond_order": 0.73, "charge": -0.92, "hydrogen_bonds_accepted": 1}]}], "barrier": {"at_25_C_kJ_per_mol": {"ωB97M-V": 130.9, "PBE0-D3(BJ)": 119.9, "r²SCAN-D4": 88.2, "LC-ωPBE-D3(BJ)": 150.6, "ωB97M-V in C-PCM": 127.9}, "range_over_the_methods_kJ_per_mol": 62.4, "that_range_as_percent_of_ωB97M-V's_barrier": 48, "by_ωB97M-V_it_runs": "from the separate reactants to saddle 2", "its_parts_by_ωB97M-V_kJ_per_mol": {"energy_in_a_vacuum": 1.8, "the_continuum": 64.8, "zero_point_energy": 2.9, "thermal_enthalpy": -3.4, "minus_T_times_entropy": 64.8}, "the_same_rise_by_the_structures'_B3LYP-D4_kJ_per_mol": 115.2}, "rates": [{"celsius": 25, "barrier_by_ωB97M-V_kJ_per_mol": 130.9, "log10_of_the_rate_per_second_with_1_mol_per_L_of_etchant": {"ωB97M-V": -10.1, "PBE0-D3(BJ)": -8.2, "r²SCAN-D4": -2.7, "LC-ωPBE-D3(BJ)": -13.6, "ωB97M-V in C-PCM": -9.6}, "log10_of_the_dilute_rate_constant_from_the_separate_reactants_by_ωB97M-V_L_per_mol_s": -10.1}, {"celsius": 80, "barrier_by_ωB97M-V_kJ_per_mol": 142.9, "log10_of_the_rate_per_second_with_1_mol_per_L_of_etchant": {"ωB97M-V": -8.3, "PBE0-D3(BJ)": -6.6, "r²SCAN-D4": -1.9, "LC-ωPBE-D3(BJ)": -11.2, "ωB97M-V in C-PCM": -7.8}}], "another_path": {"mechanism": "oxidation in several steps", "points": ["the reactants' complex", {"point": "saddle 3", "what": "Between the two ends of its descents, Ge3–O8 forms and H25 moves from O9 to O5.", "unstable_mode_per_cm": "392i", "that_mode_mostly_changes": ["O9–H25", "O5–H25"], "free_energy_at_25_C_kJ_per_mol": {"ωB97M-V": 97.9, "PBE0-D3(BJ)": 95.6, "r²SCAN-D4": 85.8, "LC-ωPBE-D3(BJ)": 101.2, "ωB97M-V in C-PCM": 110.4}, "energy_without_thermal_terms_by_ωB97M-V_kJ_per_mol": 37.0, "centre": "Ge3", "centre's_charge": 0.89, "centre's_neighbours": [{"atoms": "Ge3–Ge7", "group": "GeH₃, which leaves", "length_ang": 2.441, "bond_order": 0.93, "charge": 0.27}, {"atoms": "Ge3–O2", "group": "O(Ge)", "length_ang": 1.829, "bond_order": 0.71, "charge": -0.94, "hydrogen_bonds_accepted": 0, "angle_from_the_leaving_atom": 111}, {"atoms": "Ge3–Ge4", "group": "GeH₃", "length_ang": 2.435, "bond_order": 0.94, "charge": 0.29, "angle_from_the_leaving_atom": 125}, {"atoms": "Ge3–O5", "group": "OH(Ge)", "length_ang": 1.898, "bond_order": 0.59, "charge": -0.79, "hydrogen_bonds_accepted": 1, "angle_from_the_leaving_atom": 107}, {"atoms": "Ge3–O8", "group": "O(O)", "length_ang": 2.654, "bond_order": 0.14, "charge": -0.6, "hydrogen_bonds_accepted": 1, "angle_from_the_leaving_atom": 76}], "other_changing_bonds": [{"atoms": "O5–H25", "length_ang": 1.162, "bond_order": 0.46}, {"atoms": "O9–H25", "length_ang": 1.248, "bond_order": 0.37}]}, {"point": "intermediate 2", "what": "an adduct", "molecules": "Ge₅H₁₄O₄ + 3 H₂O", "free_energy_at_25_C_kJ_per_mol": {"ωB97M-V": 38.2, "PBE0-D3(BJ)": 44.1, "r²SCAN-D4": 36.3, "LC-ωPBE-D3(BJ)": 43.6, "ωB97M-V in C-PCM": 40.8}, "energy_without_thermal_terms_by_ωB97M-V_kJ_per_mol": -30.1, "centre": "Ge3", "centre's_charge": 0.85, "centre's_neighbours": [{"atoms": "Ge3–Ge7", "group": "GeH₃, which leaves", "length_ang": 2.45, "bond_order": 0.93, "charge": 0.28}, {"atoms": "Ge3–O2", "group": "O(Ge)", "length_ang": 1.828, "bond_order": 0.72, "charge": -0.89, "hydrogen_bonds_accepted": 2, "angle_from_the_leaving_atom": 122}, {"atoms": "Ge3–Ge4", "group": "GeH₃", "length_ang": 2.449, "bond_order": 0.93, "charge": 0.27, "angle_from_the_leaving_atom": 124}, {"atoms": "Ge3–O5", "group": "OH(Ge)", "length_ang": 2.413, "bond_order": 0.19, "charge": -0.82, "hydrogen_bonds_accepted": 0, "angle_from_the_leaving_atom": 84}, {"atoms": "Ge3–O9", "group": "O(O)", "length_ang": 1.942, "bond_order": 0.56, "charge": -0.51, "hydrogen_bonds_accepted": 1, "angle_from_the_leaving_atom": 93}]}, {"point": "saddle 4", "what": "Between the two ends of its descents, Ge7–O9 forms, Ge3–Ge7 breaks, O8–O9 breaks, H25 moves from O10 to O8 and H28 moves from O2 to O10.", "unstable_mode_per_cm": "496i", "that_mode_mostly_changes": ["O8–O9", "Ge7–O9"], "free_energy_at_25_C_kJ_per_mol": {"ωB97M-V": 139.6, "PBE0-D3(BJ)": 121.0, "r²SCAN-D4": 83.7, "LC-ωPBE-D3(BJ)": 163.1, "ωB97M-V in C-PCM": 140.0}, "energy_without_thermal_terms_by_ωB97M-V_kJ_per_mol": 77.9, "centre": "Ge3", "centre's_charge": 1.01, "centre's_neighbours": [{"atoms": "Ge3–Ge7", "group": "GeH₃(O), which leaves", "length_ang": 2.583, "bond_order": 0.63, "charge": 0.3}, {"atoms": "Ge3–O2", "group": "OH(Ge)", "length_ang": 1.954, "bond_order": 0.5, "charge": -0.77, "hydrogen_bonds_accepted": 0, "angle_from_the_leaving_atom": 138}, {"atoms": "Ge3–Ge4", "group": "GeH₃", "length_ang": 2.445, "bond_order": 0.91, "charge": 0.25, "angle_from_the_leaving_atom": 118}, {"atoms": "Ge3–O5", "group": "O(Ge)", "length_ang": 1.868, "bond_order": 0.61, "charge": -0.91, "hydrogen_bonds_accepted": 1, "angle_from_the_leaving_atom": 94}, {"atoms": "Ge3–O9", "group": "O(Ge)(O)", "length_ang": 1.89, "bond_order": 0.65, "charge": -0.55, "hydrogen_bonds_accepted": 0, "angle_from_the_leaving_atom": 63}], "other_changing_bonds": [{"atoms": "O2–H28", "length_ang": 1.035, "bond_order": 0.64}, {"atoms": "Ge7–O9", "length_ang": 2.42, "bond_order": 0.25}, {"atoms": "O8–O9", "length_ang": 1.714, "bond_order": 0.7}, {"atoms": "O10–H28", "length_ang": 1.511, "bond_order": 0.2}]}, "the products' complex"], "barrier_at_25_C_kJ_per_mol": {"ωB97M-V": 139.6, "PBE0-D3(BJ)": 121.0, "r²SCAN-D4": 85.8, "LC-ωPBE-D3(BJ)": 163.1, "ωB97M-V in C-PCM": 140.0}}, "net_reaction": {"about": "That bond's reaction with the neutral reagent, between separate molecules in the continuum with no explicit water, each at 1 mol/L but for water, which is pure. The path's own products may differ from these, as by taking up water. Against eight measured equilibria, ωB97M-V's net reactions are 28 kJ/mol (109%) too favourable for the four in which HF replaces a borate's OH, and 6 (47%) off on average for the rest.", "smiles": "OO + [GeH3][O][Ge]([GeH3])([GeH3])[O][GeH3] >> O + [GeH3][O][Ge]([GeH3])([O][GeH3])[O][GeH3]", "free_energy_at_25_C_kJ_per_mol": {"ωB97M-V": -379.2, "PBE0-D3(BJ)": -360.9, "r²SCAN-D4": -371.4, "LC-ωPBE-D3(BJ)": -377.8, "ωB97M-V in C-PCM": -378.9}, "energy_without_thermal_terms_by_ωB97M-V_kJ_per_mol": -397.9}, "starts_in_the_search": 7641, "series": ["Ge–GeH₃, with GeH₃ or OGeH₃ on the centre, in which what changes is the number of OGeH₃ groups on the centre", "Ge(OGeH₃)₂(GeH₃)–GeH₃ with each etchant"], "structures_ang": {"the separate cluster": ["Ge 1.355 -1.612 1.815", "O 1.202 -0.003 0.991", "Ge 0.255 0.313 -0.527", "Ge 1.249 -0.912 -2.399", "Ge -0.002 2.745 -0.608", "O -1.348 -0.492 -0.255", "Ge -2.552 -0.132 1.053", "H 0.048 -1.889 2.579", "H 2.550 -1.450 2.767", "H 1.610 -2.682 0.737", "H 0.749 -0.321 -3.731", "H 2.783 -0.789 -2.339", "H 0.853 -2.399 -2.327", "H 1.380 3.412 -0.741", "H -0.868 3.133 -1.821", "H -0.684 3.235 0.684", "H -3.147 -1.495 1.439", "H -1.819 0.532 2.231", "H -3.613 0.807 0.452"], "the reactants' complex": ["Ge 2.445 1.018 -1.398", "O 0.959 1.205 -0.349", "Ge -0.766 0.802 -0.749", "Ge -2.192 2.162 0.703", "O -0.874 -0.936 -0.162", "Ge -2.257 -2.086 -0.510", "Ge -1.127 0.825 -3.178", "O 1.721 1.317 2.180", "O 0.494 1.475 2.924", "O 2.406 -1.458 2.266", "O 1.501 -2.327 -0.211", "O -0.401 -1.035 2.578", "H 3.559 0.629 -0.418", "H 2.691 2.382 -2.061", "H 2.143 -0.081 -2.428", "H -2.558 1.367 1.968", "H -3.480 2.507 -0.071", "H -1.465 3.464 1.083", "H -1.795 -3.410 0.108", "H -3.507 -1.512 0.174", "H -2.416 -2.156 -2.037", "H -0.539 -0.443 -3.823", "H -0.447 2.073 -3.770", "H -2.641 0.887 -3.447", "H 1.409 1.329 1.227", "H 0.087 0.563 2.862", "H 2.305 -0.483 2.248", "H 2.200 -1.745 1.346", "H 1.981 -2.105 -1.022", "H 0.663 -1.805 -0.259", "H -0.602 -1.006 1.613", "H 0.502 -1.413 2.614"], "saddle 1": ["Ge 2.200 -1.811 0.493", "O 1.205 -0.736 -0.595", "Ge 0.266 0.721 0.102", "Ge 1.859 2.309 1.068", "O -0.224 -0.414 1.582", "Ge -0.636 0.076 3.262", "Ge -2.061 1.391 -0.334", "O 1.918 1.056 -2.402", "O 0.602 1.445 -1.909", "O -1.854 -2.209 0.380", "O -0.840 0.002 -3.371", "O -0.598 -1.963 -1.992", "H 3.309 -2.326 -0.443", "H 2.770 -0.954 1.631", "H 1.318 -2.962 0.995", "H 3.217 2.212 0.344", "H 1.320 3.745 0.906", "H 2.084 2.037 2.569", "H -1.948 -0.645 3.628", "H 0.517 -0.374 4.181", "H -0.811 1.606 3.317", "H -2.700 1.722 1.031", "H -2.887 0.271 -0.993", "H -2.147 2.645 -1.230", "H 2.028 0.205 -1.914", "H -1.742 0.359 -3.411", "H -1.278 -1.564 0.881", "H -2.751 -1.851 0.458", "H -0.833 -1.005 -2.703", "H -0.263 0.676 -2.789", "H -1.250 -2.063 -1.242", "H 0.209 -1.600 -1.498"], "intermediate 1": ["Ge 2.201 -1.789 0.490", "O 1.202 -0.731 -0.622", "Ge 0.280 0.772 0.056", "Ge 1.893 2.276 1.120", "O -0.258 -0.402 1.518", "Ge -0.650 0.056 3.211", "Ge -2.053 1.446 -0.342", "O 1.919 1.121 -2.385", "O 0.601 1.476 -1.865", "O -1.811 -2.209 0.327", "O -0.963 0.008 -3.438", "O -0.530 -2.002 -1.898", "H 3.330 -2.295 -0.426", "H 2.737 -0.907 1.623", "H 1.321 -2.943 0.985", "H 3.265 2.171 0.423", "H 1.394 3.730 0.994", "H 2.078 1.949 2.615", "H -1.970 -0.655 3.571", "H 0.501 -0.427 4.115", "H -0.805 1.587 3.302", "H -2.642 1.897 1.012", "H -2.907 0.271 -0.859", "H -2.191 2.616 -1.340", "H 2.037 0.243 -1.954", "H -1.851 0.395 -3.443", "H -1.257 -1.542 0.837", "H -2.707 -1.840 0.324", "H -0.862 -1.270 -2.534", "H -0.400 0.634 -2.885", "H -1.180 -2.111 -1.114", "H 0.279 -1.526 -1.419"], "saddle 2": ["Ge -1.177 -2.280 -1.328", "O -0.819 -0.635 -0.615", "Ge 0.675 -0.294 0.424", "Ge 0.193 -0.862 2.754", "O 1.518 -1.860 -0.185", "Ge 3.057 -2.576 0.412", "Ge 2.425 1.301 -0.498", "O -1.184 2.386 1.074", "O 0.181 1.677 0.526", "O -2.774 0.376 0.914", "O -1.303 1.258 -2.514", "O -1.802 3.509 -1.136", "H -0.220 -2.549 -2.496", "H -1.088 -3.339 -0.220", "H -2.625 -2.107 -1.824", "H 1.423 -1.510 3.422", "H -0.966 -1.882 2.797", "H -0.217 0.380 3.570", "H 3.743 -1.586 1.374", "H 2.704 -3.888 1.141", "H 3.938 -2.849 -0.822", "H 3.027 2.315 0.494", "H 1.969 2.035 -1.775", "H 3.567 0.334 -0.908", "H -1.846 1.600 1.101", "H -1.159 4.182 -1.408", "H -2.832 -0.156 1.723", "H -2.145 -0.115 0.320", "H -2.070 0.922 -3.001", "H -1.123 0.576 -1.816", "H -1.440 2.914 0.226", "H -1.629 2.721 -1.723"], "the products' complex": ["Ge -1.557 -0.104 2.962", "O -0.560 -0.631 1.523", "Ge 0.843 0.233 0.812", "Ge 2.167 1.581 2.354", "O 1.746 -1.087 0.006", "Ge 3.374 -0.934 -0.814", "Ge -1.109 2.469 -0.482", "O -2.846 -0.347 -2.393", "O 0.180 1.180 -0.570", "O -2.184 -2.025 -0.250", "O -0.133 -0.288 -2.884", "O 0.172 -2.766 -1.546", "H -1.072 1.297 3.365", "H -3.009 -0.108 2.467", "H -1.305 -1.149 4.059", "H 3.548 1.774 1.711", "H 1.459 2.929 2.545", "H 2.280 0.824 3.684", "H 3.362 -2.047 -1.868", "H 3.456 0.471 -1.430", "H 4.442 -1.154 0.268", "H -0.519 3.657 0.294", "H -2.329 1.867 0.232", "H -1.392 2.803 -1.952", "H -1.897 -0.254 -2.658", "H 0.058 0.260 -2.087", "H -1.637 -1.492 0.371", "H -2.490 -1.388 -0.935", "H 0.019 -1.206 -2.567", "H -3.126 0.548 -2.147", "H -0.711 -2.651 -1.124", "H 0.768 -2.261 -0.947"], "saddle 3": ["Ge 2.363 -3.330 0.936", "O 1.283 -2.201 0.029", "Ge 0.113 -0.915 0.596", "Ge -1.991 -1.481 -0.491", "O 0.996 0.475 -0.347", "Ge 2.844 0.508 -0.591", "Ge 0.398 -0.479 2.981", "O -1.249 1.326 1.003", "O -0.293 2.309 0.471", "O -3.539 1.916 -0.187", "O -1.545 3.090 -1.721", "O -0.137 1.021 -2.938", "H 1.498 -4.183 1.882", "H 3.026 -4.185 -0.157", "H 3.398 -2.507 1.722", "H -2.226 -0.598 -1.726", "H -3.135 -1.273 0.517", "H -1.954 -2.963 -0.918", "H 3.460 0.028 0.725", "H 3.118 -0.409 -1.782", "H 3.095 1.991 -0.886", "H 1.119 0.870 3.149", "H -0.987 -0.424 3.648", "H 1.235 -1.589 3.652", "H 0.499 1.467 -0.001", "H -0.753 2.704 -0.339", "H -3.915 1.095 -0.538", "H -2.700 1.634 0.296", "H -2.398 2.713 -1.405", "H -1.138 2.380 -2.271", "H 0.240 0.708 -2.091", "H -0.727 0.304 -3.219"], "intermediate 2": ["Ge 2.209 -1.732 0.336", "O 1.155 -0.627 -0.658", "Ge 0.363 0.928 -0.111", "Ge 1.813 2.209 1.389", "O -0.306 -0.507 1.710", "Ge -0.982 -0.023 3.340", "Ge -2.046 1.304 -0.347", "O 2.101 1.354 -2.276", "O 0.757 1.706 -1.847", "O -1.755 -2.394 0.375", "O -0.896 0.440 -3.669", "O -0.681 -1.948 -2.143", "H 3.302 -2.173 -0.654", "H 2.787 -0.926 1.507", "H 1.350 -2.917 0.795", "H 3.218 2.316 0.767", "H 1.213 3.621 1.533", "H 1.910 1.552 2.775", "H -2.409 -0.584 3.413", "H -0.052 -0.637 4.398", "H -0.943 1.510 3.359", "H -2.623 1.611 1.046", "H -2.751 0.077 -0.942", "H -2.266 2.519 -1.268", "H 2.142 0.408 -2.011", "H -0.280 0.927 -3.068", "H -0.843 -1.222 1.278", "H -2.693 -2.158 0.430", "H -0.940 -1.216 -2.744", "H -0.416 0.356 -4.506", "H -1.507 -2.233 -0.568", "H 0.067 -1.541 -1.640"], "saddle 4": ["Ge -1.262 -2.576 -0.564", "O -1.200 -0.989 0.414", "Ge 0.454 -0.018 0.790", "Ge 1.369 -1.313 2.651", "O 1.058 -0.715 -0.834", "Ge 2.748 -1.257 -1.211", "Ge 1.434 2.330 0.341", "O -1.947 1.415 2.415", "O -0.530 1.455 1.451", "O -3.235 0.530 0.269", "O -0.225 0.533 -2.842", "O -2.131 2.113 -1.684", "H -0.066 -3.380 -0.060", "H -2.615 -3.158 -0.132", "H -1.220 -2.218 -2.050", "H 2.632 -0.618 3.191", "H 1.721 -2.736 2.185", "H 0.306 -1.378 3.765", "H 3.235 -0.391 -2.384", "H 3.605 -1.054 0.049", "H 2.645 -2.742 -1.598", "H 1.833 3.169 1.572", "H 0.604 3.194 -0.629", "H 2.749 1.948 -0.399", "H -2.925 0.950 1.117", "H -1.430 1.548 -2.100", "H -2.917 1.139 -0.444", "H -2.056 -0.413 0.329", "H 0.276 0.063 -2.123", "H 0.432 1.094 -3.279", "H -1.705 0.678 3.002", "H -1.635 2.797 -1.208"]}, "run_times": ["search by a learned potential (OrbMol-v2) plus a model of solvation (32 atoms): 1,125 s on 32 vCPUs (AMD EPYC).", "convergence of saddles, with the descents to their ends, by B3LYP-D4 in C-PCM water, in PySCF, 5 runs (32 atoms): 1,242 to 4,066 s each on 16 vCPUs (AMD EPYC).", "relaxation of the lowest candidates by B3LYP-D4 in C-PCM water, in PySCF, 4 runs (32 atoms): 300 to 1,515 s each on 16 vCPUs (AMD EPYC, Intel Xeon).", "vibrations by B3LYP-D4 in C-PCM water, in PySCF, 8 runs (32 atoms): 1,659 to 2,100 s each on 32 vCPUs (AMD EPYC, Intel Xeon).", "def2-TZVPD single points in PySCF, in four functionals in SMD water, and in ωB97M-V also in C-PCM and a vacuum, 9 runs (32 atoms): 1,275 to 2,108 s each on 8 vCPUs (AMD EPYC, Intel Xeon).", "search by a learned potential (OrbMol-v2) plus a model of solvation, 3 runs (13 to 20 atoms): 121 to 279 s each on 16 vCPUs (AMD EPYC).", "relaxation of the lowest candidates by B3LYP-D4 in C-PCM water, in PySCF, 2 runs (19 to 20 atoms): 415 to 475 s each on 8 vCPUs (AMD EPYC, Intel Xeon).", "vibrations by B3LYP-D4 in C-PCM water, in PySCF, 2 runs (19 to 20 atoms): 810 to 982 s each on 16 vCPUs (AMD EPYC, Intel Xeon).", "relaxation of the lowest candidates by B3LYP-D4 in C-PCM water, in PySCF, 3 runs (3 to 13 atoms): 17 to 130 s each on 4 vCPUs (AMD EPYC).", "vibrations by B3LYP-D4 in C-PCM water, in PySCF, 3 runs (3 to 13 atoms): 7 to 184 s each on 4 vCPUs (AMD EPYC, Intel Xeon).", "search by a learned potential (OrbMol-v2) plus a model of solvation, 2 runs (3 to 4 atoms): 10 to 60 s each on 4 vCPUs (AMD EPYC).", "def2-TZVPD single points in PySCF, in four functionals in SMD water, and in ωB97M-V also in C-PCM and a vacuum, 5 runs (3 to 20 atoms): 18 to 673 s each on 4 vCPUs (AMD EPYC, Intel Xeon)."]}